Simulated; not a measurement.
{"formula": "C10H8Br2HgN2S2", "space_group": "C2/c", "property": "band gap", "method": {"name": "HSE06, without phonons or spin–orbit coupling, but for the values that name the coupling", "program": "dft"}, "notes": ["HSE06's band edges were sought on its k-mesh, at points where the ground state's bands lie at or near their edges, and where its own levels pointed to a narrower gap. So a place that symmetry doesn't fix is usually taken from those bands, and is only rough.", "The change that spin–orbit coupling makes to the gap is from HSE06 made self-consistent with it.", "Coordinates of k are in the reciprocal axes of the conventional cell."], "structure": {"cell": {"a": 13.357, "b": 9.677, "c": 11.024, "beta": 92.36}, "sites": [["N", "8f", 0.0264, 0.1726, 0.415], ["H", "8f", 0.1029, 0.3062, 0.8582], ["H", "8f", 0.113, 0.1296, 0.0207], ["H", "8f", 0.1672, 0.2297, 0.3626], ["H", "8f", 0.1897, 0.414, 0.5177], ["Hg", "4e", 0, 0.0069, 0.25], ["C", "8f", 0.0445, 0.3749, 0.5929], ["C", "8f", 0.0413, 0.2936, 0.9181], ["C", "8f", 0.047, 0.1944, 0.0086], ["C", "8f", 0.1091, 0.2505, 0.4262], ["C", "8f", 0.1215, 0.353, 0.513], ["S", "8f", 0.0637, 0.5058, 0.7031], ["Br", "8f", 0.1822, 0.0476, 0.7242]], "relaxed_in": "r²SCAN+rVV10", "starting_structure": "a measured one from the Crystallography Open Database"}, "values": {"band_gap_eV": 4.21, "gap_type": "indirect", "valence_top_at": "near k = (0.33, 0, 0.47)", "conduction_bottom_at": "Γ", "least_direct_gap_eV": 4.25, "least_direct_gap_at": "Γ", "band_gap_with_spin_orbit_eV": 4.2, "least_direct_gap_with_spin_orbit_eV": 4.25}, "ground_state": {"method": "r²SCAN+rVV10", "program": "dft", "energy_above_hull_meV_per_atom": 273, "band_gap_eV": 3.42, "band_gap_with_spin_orbit_eV": 3.41, "magnetic_order": "none"}, "notes_on_the_results": {"notes": ["The remaining notes are on the crystal's structure and ground state.", "Its volume ends 6% smaller than in the measured structure from which it began. The calculation leaves out thermal and zero-point expansion."], "on_the_method": {"known_error": "In our tests on crystals other than halides to which it gave 4 to 6 eV, HSE06 missed 14 measured band gaps by 0.4 eV on average, nearly always too narrow, and 28 edges of absorption by as much, either way."}}, "run_times": {"this_property": ["HSE06 single point with band energies (50 atoms, 8 k-points, bands at 5 k-points): 45 s on 32 vCPUs (AMD EPYC).", "HSE06 single point with band energies (50 atoms, 9 k-points, bands at 1 k-point): 31 s on 16 vCPUs (AMD EPYC).", "HSE06+SOC single point with band energies (50 atoms, 9 k-points, bands at 1 k-point): 8.2 min on 8 vCPUs (AMD EPYC).", "Together these used 98 vCPU-minutes."]}}